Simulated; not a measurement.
{"property": "core-level binding energies and their shifts (XPS)", "surface": "amorphous Al₂O₃ with 7.2 F per nm²", "species": "EtSH (ethanethiol), adsorbed whole. Its S is bonded to 1 Al of the surface. Within the slab 1 Al–F bond opened.", "structure_from": "r²SCAN+rVV10 in our DFT code relaxed it, after a search with a learned potential. It's the lowest structure found in which the adsorbate stays whole, and its reactions, which may lead lower, weren't searched for. In that functional it lies at -1.28 eV from the clean slab and the free adsorbate.", "series": ["Core levels after adsorption of ethyl compounds, EtX, on amorphous Al₂O₃ with 7.2 F per nm², changing the head group X", "Core levels after adsorption of EtSH on amorphous Al₂O₃, changing how the surface is ended"], "slab": "The slab was cut from a glass that the learned potential PET-MAD-S 1.6 quenched from the melt, and that r²SCAN+rVV10 relaxed to zero stress. Its lower part is held, and carries three split water molecules. That potential placed the water, and annealed the slab, and r²SCAN+rVV10 then chose among several forms. The top's F atoms took the places of the hydroxyls from four split water molecules. Here its cell has 36 Al, 53 O, 8 F, 12 H, 2 C and S in all, on 1.11 nm², which makes 0.90 of the added species per nm². This is one patch of 1.1 nm² of one glass, whose sites differ from each other and from other patches'. The clean face is metastable, as a rearranged form of a slab of 103 atoms lies about 1.2 eV lower in r²SCAN+rVV10.", "definition": "A binding energy is the energy that takes one electron out of that atom's core shell, with the other electrons relaxed and the nuclei held, as in the main line of an X-ray photoelectron spectrum (XPS). It counts from the clean face's vacuum level, with the substrate's own lines held where they are on the clean face, as spectra are aligned in practice. A measured spectrum counts from the sample's Fermi level, and so lies several eV lower, so it's the distances between the lines here, the substrate's included, that compare with one. A shift is this line less the other, so that a positive one is a higher binding energy. Its initial-state part is the change in the depth of the shell's Kohn–Sham level without a hole, and its final-state part is the rest, which is negative where the hole is better screened. Satellites, multiplets and vibrations are left out.", "method": "Plane-wave PAW DFT in VASP 6.6.1, in r²SCAN, HSE06 and PBEsol, all on that one structure, with a cutoff of 450 eV, real-space projectors, Gaussian smearing of 0.05 eV, the Γ point, and the Coulomb kernel cut off across the vacuum. The PAW files are Al_GW, O, F, H, C and S_GW. Each energy is the difference of two self-consistent total energies, with and without the hole (ΔSCF). The hole is spherical and has no spin, and the rest of the core is frozen. The runs have no spin. The electron leaves the slab. Our own classical correction turns the thin slab, with a hole in every cell, into a thick solid with one hole. It treats the hole as a charge in a layered dielectric (after Komsa and Pasquarello, Phys. Rev. Lett. 110, 095505, 2013), whose permittivity is the slab's own answer to a field in r²SCAN. With a hole the bands' fillings are held, with few or no empty bands, so VASP's warnings of too few bands and of their order are expected. The energy is minimised until a step gains under 3 meV, or for at most 16 steps (twice, if those still gain over 30), in PBEsol from the ground state's orbitals, and then in each other functional from the last one's. That aims at the state which grows out of the ground state, though where the hole pulls an empty level down, electrons can drift into it. Charges are Bader's, from critic2, and count the hole's own. They're only a rough guide to a shift, since a hole makes its atom's basin swell, and the border between two atoms of one element moves easily. So a species' gain of Bader electrons overstates what the hole draws from the slab, most of all where its atom is bonded to the surface. A bond here is a distance within about 0.4 Å of the sum of two covalent radii.", "scale": "The calculation gives only differences, so each functional is made to match one measured line of each element, which no shift depends on: S 2p3/2 at 170.2 eV in H2S gas (as given by Jolly, 1980); C 1s at 290.84 eV in CH4 gas (as given by Wang and Chong, 2025); Al 2p3/2 at 72.7 eV from the Fermi level in aluminium (as given by Preobrajenski et al., 2021), with HSE06 made to match r²SCAN on AlCl3 gas instead; F 1s at 694.31 eV in HF gas (as given by Beach, 1985); O 1s at 539.9 eV in H2O gas (as given by Ozaki et al., 2016). ", "known_errors": "Our lab check was on OH, water and small molecules on oxides, half of them on TiO₂. r²SCAN missed 14 measured shifts between two lines of one element in one sample by 0.30 eV on average, or 11% of their mean size (HSE06 by 0.31 eV and PBEsol by 0.29 eV), and by 1.1 at most, and had the right sign in 14 of the 14 of 0.2 eV or more. It missed 4 distances between lines of unlike elements by 0.34 eV on average, or 0.16% (HSE06 by 0.26 eV and PBEsol by 0.53 eV), and by 0.5 at most. That met our own marks. It had no case like this one, with such a species on this sort of substrate, so these values' errors may be larger. The scale of Al is set in a metallic crystal, and carries over to other materials less well. On such scales r²SCAN's binding energies of gases were off from measurements by -0.1 to +0.1 eV for Sn, -1.2 to -0.3 eV for Ti, -1.1 to -0.3 eV for Cr, +0.3 to +0.4 eV for Fe and +0.2 to +0.9 eV for Co (at most 0.3%), and no other element was tested. A distance between such a line and another element's has that error too, and shifts between like compounds should be surer. On the molecules by which we chose the PAW files, r²SCAN's shifts differed on average from those of all-electron PySCF, whose whole core relaxes, by 0.29 eV for S (6%; 6 molecules; 0.05 eV in the final-state part alone), 0.05 eV for C (1%; 10 molecules; 0.03 eV in the final-state part alone), 0.15 eV for Al (6%; 6 molecules; 0.09 eV in the final-state part alone), 0.03 eV for F (3%; 8 molecules; 0.01 eV in the final-state part alone) and 0.03 eV for O (2%; 8 molecules; 0.05 eV in the final-state part alone). In tests on a few insulators and semiconductors, a line moved by 0.03 eV on average and 0.16 at most with the holes twice as far apart, at the same coverage (21 holes, in PBEsol); by 0.03 eV on average and 0.10 at most with a thicker slab (9 holes, in PBEsol); by 0.01 eV on average and 0.08 at most with a finer k-mesh (15 holes, in PBEsol); by 0.03 eV on average and 0.13 at most with a cutoff of 600 eV and exact projectors (9 holes, in r²SCAN). Between our thin slabs of one compound, the distance of the substrate's own lines from each other varies by up to about 0.4 eV (0.7 in SrTiO₃). No shift of a surface species from a free molecule was checked against measurements, and such a one also has the error of the face's vacuum level. The lines are for this coverage, and include the field of the species in the other cells. In three PBEsol tests outside metals, a quarter of the coverage moved a line by 0.14 to 0.37 eV, or 14 to 27% of the species' change to the vacuum level. A line also depends on its structure: bonds 0.02 Å shorter moved one molecule's Hf 4f by 0.22 eV.", "substrate": {"about": "Its own lines are of a hole on one atom near the clean slab's middle, which is only 5 Å under its outermost atoms, moved by their initial-state shifts to the mean of that element's atoms there.", "binding_energy_eV": {"Al 2p3/2": {"r²SCAN": 81.18, "HSE06": 81.2, "PBEsol": 80.92}, "O 1s": {"r²SCAN": 537.72, "HSE06": 537.72, "PBEsol": 537.74}}, "standard_deviation_of_those_atoms'_levels_in_r²SCAN_eV": {"Al": 0.41, "O": 0.36}, "electronic_permittivity_in_the_slab's_middle_in_r²SCAN": 2.7, "change_of_the_vacuum_level_from_the_clean_face's_in_r²SCAN_eV": -0.84}, "lines": [{"line": "S 2p3/2", "atom": "S1", "which_is": "S in EtSH, bonded to H and C, and to Al of the surface", "atoms_like_it_with_itself": 1, "bond_lengths_ang": {"H": [1.35], "C": [1.83], "surface Al": [2.44]}, "height_over_the_clean_face's_outermost_heavy_atom_ang": 0.6, "binding_energy_eV": {"r²SCAN": 170.52, "HSE06": 170.59, "PBEsol": 170.48}, "shifts": [{"from": "free EtSH's S bonded to H and C", "eV": {"r²SCAN": 1.35, "HSE06": 1.39, "PBEsol": 1.26}, "initial-state_part_in_r²SCAN_eV": 2.39, "final-state_part_in_r²SCAN_eV": -1.04}], "in_r²SCAN": {"bader_charge_without_and_with_the_hole_e": [-0.18, -0.14], "species'_gain_of_bader_electrons_with_the_hole": 0.14, "correction_for_the_hole's_images_already_included_eV": 3.09}}, {"line": "C 1s", "atom": "C2", "which_is": "C in EtSH, bonded to 2 H, C and S", "atoms_like_it_with_itself": 1, "bond_lengths_ang": {"H": [1.09, 1.09], "C": [1.51], "S": [1.83]}, "height_over_the_clean_face's_outermost_heavy_atom_ang": 1.6, "binding_energy_eV": {"r²SCAN": 292.22, "HSE06": 292.28, "PBEsol": 292.19}, "shifts": [{"from": "free EtSH's C bonded to 2 H, C and S", "eV": {"r²SCAN": 0.68, "HSE06": 0.73, "PBEsol": 0.61}, "initial-state_part_in_r²SCAN_eV": 1.51, "final-state_part_in_r²SCAN_eV": -0.83}], "in_r²SCAN": {"bader_charge_without_and_with_the_hole_e": [-0.09, -1.09], "species'_gain_of_bader_electrons_with_the_hole": 0.1, "correction_for_the_hole's_images_already_included_eV": 3.18}}, {"line": "C 1s", "atom": "C3", "which_is": "C in EtSH, bonded to 3 H and C", "atoms_like_it_with_itself": 1, "bond_lengths_ang": {"H": [1.09, 1.09, 1.09], "C": [1.51]}, "height_over_the_clean_face's_outermost_heavy_atom_ang": 1.5, "binding_energy_eV": {"r²SCAN": 291.27, "HSE06": 291.29, "PBEsol": 291.21}, "shifts": [{"from": "free EtSH's C bonded to 3 H and C", "eV": {"r²SCAN": 0.37, "HSE06": 0.38, "PBEsol": 0.29}, "initial-state_part_in_r²SCAN_eV": 1.15, "final-state_part_in_r²SCAN_eV": -0.78}], "in_r²SCAN": {"bader_charge_without_and_with_the_hole_e": [-0.02, -1.11], "species'_gain_of_bader_electrons_with_the_hole": 0.07, "correction_for_the_hole's_images_already_included_eV": 3.19}}, {"line": "Al 2p3/2", "atom": "Al4", "which_is": "surface Al bonded to F and 4 O, and to S of the species", "atoms_like_it_with_itself": 1, "bond_lengths_ang": {"F": [1.82], "O": [1.84, 1.88, 1.92, 2.12], "species S": [2.44]}, "height_over_the_clean_face's_outermost_heavy_atom_ang": -1.7, "binding_energy_eV": {"r²SCAN": 81.58, "HSE06": 81.58, "PBEsol": 81.27}, "shifts": [{"from": "the substrate's own line", "eV": {"r²SCAN": 0.4, "HSE06": 0.39, "PBEsol": 0.34}, "initial-state_part_in_r²SCAN_eV": 0.48, "final-state_part_in_r²SCAN_eV": -0.08}], "in_r²SCAN": {"bader_charge_without_and_with_the_hole_e": [2.5, 2.84], "correction_for_the_hole's_images_already_included_eV": 2.8}}, {"line": "F 1s", "atom": "F5", "which_is": "surface F bonded to Al", "atoms_like_it_with_itself": 1, "bond_lengths_ang": {"Al": [1.67]}, "height_over_the_clean_face's_outermost_heavy_atom_ang": 0.3, "binding_energy_eV": {"r²SCAN": 691.32, "HSE06": 691.27, "PBEsol": 691.28}, "in_r²SCAN": {"bader_charge_without_and_with_the_hole_e": [-0.86, -0.01], "correction_for_the_hole's_images_already_included_eV": 2.99}}, {"line": "Al 2p3/2", "atom": "Al6", "which_is": "surface Al bonded to F and 3 O", "atoms_like_it_with_itself": 1, "bond_lengths_ang": {"F": [1.65], "O": [1.77, 1.85, 1.86]}, "height_over_the_clean_face's_outermost_heavy_atom_ang": -1.6, "binding_energy_eV": {"r²SCAN": 81.08, "HSE06": 81.11, "PBEsol": 80.83}, "shifts": [{"from": "the substrate's own line", "eV": {"r²SCAN": -0.1, "HSE06": -0.09, "PBEsol": -0.1}, "initial-state_part_in_r²SCAN_eV": -0.53, "final-state_part_in_r²SCAN_eV": 0.43}], "in_r²SCAN": {"bader_charge_without_and_with_the_hole_e": [2.5, 2.95], "correction_for_the_hole's_images_already_included_eV": 2.76}}], "agreement_of_the_functionals": {"shifts_whose_sign_they_agree_on": 4, "shifts_whose_sign_they_disagree_on": 0, "other_shifts_within_0.1_eV_of_zero_in_one_or_more": 1, "their_mean_span": "0.08 eV, or 14% of the shifts' mean size"}, "clean_face's_top_atoms'_binding_energies_in_r²SCAN_eV": ["F bonded to 2 Al, 0.0 Å deep: 692.31", "F bonded to 2 Al, 1.3 Å deep: 693.33", "Al bonded to 2 F and 2 O, 1.0 Å deep: 81.18", "Al bonded to 2 F and 2 O, 2.4 Å deep: 81.94", "F bonded to Al, 0.5 Å deep: 690.53", "F bonded to Al, 1.5 Å deep: 691.86", "Al bonded to 2 F and 3 O, 1.5 Å deep: 81.08", "Al bonded to F and 4 O, 2.0 Å deep: 82.10", "Al bonded to 4 O and 2 F, 2.7 Å deep: 81.97", "Al bonded to 4 O, 2.9 Å deep: 80.53", "Al bonded to 4 O, 2.7 Å deep: 81.53"], "structure": {"about": "In Å, with z along the outward normal. The atoms with lines are numbered, and the rest of the species and the slab's nearest atoms follow.", "cell_ang": [[10.363, 0.0, 0.0], [-0.074, 10.699, 0.0], [0.0, 0.0, 24.0]], "atoms": ["S1 0.00 0.00 0.00", "C2 1.39 0.65 1.00", "C3 2.67 -0.15 0.87", "Al4 0.63 0.10 -2.36", "F5 1.43 -3.24 -0.30", "Al6 0.91 -5.22 -2.21", "H 3.44 0.29 1.51", "H 2.52 -1.18 1.20", "H 3.04 -0.17 -0.15", "H 1.03 0.68 2.02", "H 1.51 1.68 0.64", "H 0.27 -1.32 0.13", "F 1.24 -6.12 -0.86", "Al 2.45 -2.85 -1.57", "O -0.17 -3.88 -2.61", "F 1.98 1.23 -1.89", "O -0.86 -0.91 -2.72", "O 2.48 -4.35 -2.65", "O -0.35 -6.27 -3.09", "O 1.71 -1.43 -2.38", "O -0.56 1.50 -2.92", "O 1.58 0.39 -4.22", "Al -1.29 -4.84 -3.79", "Al -1.90 0.38 -3.35", "F 4.03 -2.56 -1.16", "Al 2.52 -1.24 -4.04", "Al 2.93 1.43 -3.40", "Al -0.36 -2.39 -3.50", "O 1.88 -7.69 -3.78", "Al 0.09 -7.79 -3.80", "O -0.01 -4.98 -5.26", "O 3.89 -0.09 -3.27", "O 1.02 -2.30 -4.63", "Al 3.78 -4.32 -3.97"]}, "run_times": ["the ground state of a slab in VASP, in PBEsol and then r²SCAN and then HSE06, with its answer to a field (112 atoms): 611 s on 16 vCPUs (AMD EPYC).", "a core hole of a slab in VASP, in PBEsol and then r²SCAN and then HSE06, 6 runs (112 atoms): 352 to 675 s each on 16 vCPUs (AMD EPYC, Intel Xeon)."]}